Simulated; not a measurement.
{"series": "one dangling bond's passivants (at H176, a dangling bond on N, backed by two Si) in a stack of Si₃N₄ on the polar faces of Al₀.₂₅Ga₀.₇₅N, by the passivant", "what_changes": "the passivant", "about": "These values are gathered from the members' own records, and the series may have further members that aren't given here. A pair of members is compared in the methods that have both. The methods disagree on it if two put it in opposite orders, each by more than any stated margin, and it's otherwise too close to tell if one is within that margin. Signs are counted likewise. A percentage is null where the mean size is within the margin. Agreement between methods doesn't show that they're right.", "quantities": [{"quantity": "the binding energy against the free atoms or radicals, in eV, with the Fermi level at mid-gap in Al₀.₂₅Ga₀.₇₅N", "methods_and_checks": ["Plane-wave PAW DFT, with waves that fade out about a cutoff of 510 eV and end at 561, the one k-point (¼, ¼, ¼) and 0.01 eV of Gaussian smearing. The meta-GGA r²SCAN and the screened hybrid HSE06 each relaxed all the atoms, at a fixed lattice. The learned potential PET-MAD proposed the forms. Each defect is in its lowest held charge, and a group such as OH is whole unless a note says otherwise. A layer's band edges are calculated apart, in the same functional on a k-mesh, and lined up by the potential at its inner atoms. They are the bulk material's, and lack a thin layer's confinement, though a monolayer's are those of the lone sheet. A crystal's have r²SCAN's shift from spin–orbit coupling, which nothing else has, and a glass's lie in the tails of its bands. Against 10 measured activation energies of H₂'s reaction with dangling bonds and of the H's loss, with zero-point terms, HSE06 was 0.35 eV off on average (16% of their size). That missed our marks, but beat predicting no change between like cases. The others' mean misses were: HISS 0.36 eV (17%), r²SCAN 0.39 eV (18%). At the Si and Ge of a channel, its barriers counted from H₂ in the gas were on average 0.33 eV too low (21%), and its energies to free an H atom 0.48 eV too high (18%). Some of the measured barriers count from H₂ dissolved in the oxide, which could move that first error by 0.1 eV (6%) either way. Those are all in Si, SiGe, SiC or SiO₂, and no other material's, passivant's or step's energy was checked. r²SCAN's anharmonic X–H stretches were on average 2.6% from 12 measured ones, some of them on free surfaces. That failed our check, as it did no better between like cases than predicting no change. Against 10 measured levels of dangling bonds at Si and SiC under SiO₂, HSE06 was 0.58 eV off on average (28% of the gap). That failed our check, as it did no better between like cases than predicting no change. On Si its +1/0 levels were on average 0.31 eV too low (28%), and its 0/−1 levels 0.13 eV too high (12%). On SiC those of a C adatom over a second-layer C, which may not be the measured centre, were 2.01 eV too high (62%). On the hollow site, which was tried afterwards, its +1/0 level was 0.43 eV too low (13%), and its 0/−1 level 0.92 eV too high (28%). Against 46 measured levels of main-group defects in bulk crystals, placed in the middle of such stacks' channels, HSE06 gave a value for 43, and was 0.13 eV off on average (7% of the gap). That missed our marks, but beat predicting no change between like cases. Against 24 measured levels of transition metals placed likewise, HSE06 was 0.18 eV off on average (13% of the gap). That passed our check. Against 9 measured levels in insulators, which are less surely assigned, HSE06 gave a value for 7, and was 0.54 eV off on average (8% of the insulator's calculated gap), mostly too low. That missed our marks, but beat predicting no change between like cases. Against 36 measured valence offsets at insulators, HSE06 was 0.73 eV off on average (36% of their size), mostly too low. That missed our marks, but beat predicting no change between like cases. HSE06's isotropic hyperfine couplings were a median of 22% from 9 measured ones. That missed our marks, but beat predicting no change between like cases. For Si₃N₄ on the polar faces of Al₀.₂₅Ga₀.₇₅N, the HSE06 barrier for holes from Al₀.₂₅Ga₀.₇₅N into amorphous Si₃N₄, at its (0001) face, is 0.83 eV (19% of the latter layer's calculated gap) under one laboratory's measurement. For Si₃N₄ on the polar faces of Al₀.₂₅Ga₀.₇₅N, the HSE06 barrier for electrons from Al₀.₂₅Ga₀.₇₅N into amorphous Si₃N₄, at its (0001) face, is 0.70 eV (94%) over one laboratory's measurement. At the nitride's K centre (a dangling bond on Si with three N behind it), HSE06 had the neutral's spin on that Si, as measured, at 6 of 6 sites, and the measured negative U at 2 of 6 sites (with no value at 1). The mean of its two levels was 1.22 eV too low (27% of the gap). This is no independent check. "], "members": [{"member": "F", "note": "At mid-gap HSE06 has the charge +1 when bare, and +1 with the passivant. The stack was built round an H atom at this site, so a larger passivant may have less room than one that was there as the insulator grew. In HSE06's charge +2 the passivant has left the defect's own atoms, and bonds to Si209. In HSE06's charge +1 the passivant has left the defect's own atoms, and bonds to Si209. In HSE06's charge 0 the passivant has left the defect's own atoms, and bonds to Si209. With the passivant: In HSE06's charge +2, +1 and 0 every held start rebonded, so that the defect left the site at which it was made, or spread into the glass.", "HSE06": 5.93, "HISS": 6.51, "r²SCAN": 5.98}, {"member": "H", "note": "At mid-gap HSE06 has the charge +1 when bare, and 0 with the passivant. At the valence edge the capped site is only metastable, as HSE06 puts it 2.54 eV over the bare defect and a separate proton. The energies given are the capped site's, and no form with the H as a proton beside the bare defect is counted.", "HSE06": 3.9, "HISS": 4.1, "r²SCAN": 4.1}], "agreement": {"margin": 0.05, "all methods": {"on_each_member's_sign": {"agree": 2, "disagree": 0}, "on_each_pair's_order": {"agree": 1, "disagree": 0}}, "HISS against HSE06": {"on_each_member's_sign": {"agree": 2, "disagree": 0}, "on_each_pair's_order": {"agree": 1, "disagree": 0}, "mean_difference": 0.39, "mean_absolute_difference_as_percent_of_the_mean_size": 7.9, "mean_absolute_difference_in_changes_between_members_as_percent_of_their_mean_size": 18.7}, "r²SCAN against HSE06": {"on_each_member's_sign": {"agree": 2, "disagree": 0}, "on_each_pair's_order": {"agree": 1, "disagree": 0}, "mean_difference": 0.125, "mean_absolute_difference_as_percent_of_the_mean_size": 2.5, "mean_absolute_difference_in_changes_between_members_as_percent_of_their_mean_size": 7.4}}}, {"quantity": "the energy that passivation takes up, in eV, with atoms exchanged with their elements and the Fermi level at mid-gap in Al₀.₂₅Ga₀.₇₅N", "methods_and_checks": ["Plane-wave PAW DFT, with waves that fade out about a cutoff of 510 eV and end at 561, the one k-point (¼, ¼, ¼) and 0.01 eV of Gaussian smearing. The meta-GGA r²SCAN and the screened hybrid HSE06 each relaxed all the atoms, at a fixed lattice. The learned potential PET-MAD proposed the forms. Each defect is in its lowest held charge, and a group such as OH is whole unless a note says otherwise. A layer's band edges are calculated apart, in the same functional on a k-mesh, and lined up by the potential at its inner atoms. They are the bulk material's, and lack a thin layer's confinement, though a monolayer's are those of the lone sheet. A crystal's have r²SCAN's shift from spin–orbit coupling, which nothing else has, and a glass's lie in the tails of its bands. Against 10 measured activation energies of H₂'s reaction with dangling bonds and of the H's loss, with zero-point terms, HSE06 was 0.35 eV off on average (16% of their size). That missed our marks, but beat predicting no change between like cases. The others' mean misses were: HISS 0.36 eV (17%), r²SCAN 0.39 eV (18%). At the Si and Ge of a channel, its barriers counted from H₂ in the gas were on average 0.33 eV too low (21%), and its energies to free an H atom 0.48 eV too high (18%). Some of the measured barriers count from H₂ dissolved in the oxide, which could move that first error by 0.1 eV (6%) either way. Those are all in Si, SiGe, SiC or SiO₂, and no other material's, passivant's or step's energy was checked. r²SCAN's anharmonic X–H stretches were on average 2.6% from 12 measured ones, some of them on free surfaces. That failed our check, as it did no better between like cases than predicting no change. Against 10 measured levels of dangling bonds at Si and SiC under SiO₂, HSE06 was 0.58 eV off on average (28% of the gap). That failed our check, as it did no better between like cases than predicting no change. On Si its +1/0 levels were on average 0.31 eV too low (28%), and its 0/−1 levels 0.13 eV too high (12%). On SiC those of a C adatom over a second-layer C, which may not be the measured centre, were 2.01 eV too high (62%). On the hollow site, which was tried afterwards, its +1/0 level was 0.43 eV too low (13%), and its 0/−1 level 0.92 eV too high (28%). Against 46 measured levels of main-group defects in bulk crystals, placed in the middle of such stacks' channels, HSE06 gave a value for 43, and was 0.13 eV off on average (7% of the gap). That missed our marks, but beat predicting no change between like cases. Against 24 measured levels of transition metals placed likewise, HSE06 was 0.18 eV off on average (13% of the gap). That passed our check. Against 9 measured levels in insulators, which are less surely assigned, HSE06 gave a value for 7, and was 0.54 eV off on average (8% of the insulator's calculated gap), mostly too low. That missed our marks, but beat predicting no change between like cases. Against 36 measured valence offsets at insulators, HSE06 was 0.73 eV off on average (36% of their size), mostly too low. That missed our marks, but beat predicting no change between like cases. HSE06's isotropic hyperfine couplings were a median of 22% from 9 measured ones. That missed our marks, but beat predicting no change between like cases. For Si₃N₄ on the polar faces of Al₀.₂₅Ga₀.₇₅N, the HSE06 barrier for holes from Al₀.₂₅Ga₀.₇₅N into amorphous Si₃N₄, at its (0001) face, is 0.83 eV (19% of the latter layer's calculated gap) under one laboratory's measurement. For Si₃N₄ on the polar faces of Al₀.₂₅Ga₀.₇₅N, the HSE06 barrier for electrons from Al₀.₂₅Ga₀.₇₅N into amorphous Si₃N₄, at its (0001) face, is 0.70 eV (94%) over one laboratory's measurement. At the nitride's K centre (a dangling bond on Si with three N behind it), HSE06 had the neutral's spin on that Si, as measured, at 6 of 6 sites, and the measured negative U at 2 of 6 sites (with no value at 1). The mean of its two levels was 1.22 eV too low (27% of the gap). This is no independent check. "], "members": [{"member": "F", "note": "At mid-gap HSE06 has the charge +1 when bare, and +1 with the passivant. The stack was built round an H atom at this site, so a larger passivant may have less room than one that was there as the insulator grew. In HSE06's charge +2 the passivant has left the defect's own atoms, and bonds to Si209. In HSE06's charge +1 the passivant has left the defect's own atoms, and bonds to Si209. In HSE06's charge 0 the passivant has left the defect's own atoms, and bonds to Si209. With the passivant: In HSE06's charge +2, +1 and 0 every held start rebonded, so that the defect left the site at which it was made, or spread into the glass.", "HSE06": -5.15, "HISS": -5.86, "r²SCAN": -5.12}, {"member": "H", "note": "At mid-gap HSE06 has the charge +1 when bare, and 0 with the passivant. At the valence edge the capped site is only metastable, as HSE06 puts it 2.54 eV over the bare defect and a separate proton. The energies given are the capped site's, and no form with the H as a proton beside the bare defect is counted.", "HSE06": -1.64, "HISS": -1.84, "r²SCAN": -1.76}], "agreement": {"margin": 0.05, "all methods": {"on_each_member's_sign": {"agree": 2, "disagree": 0}, "on_each_pair's_order": {"agree": 1, "disagree": 0}}, "HISS against HSE06": {"on_each_member's_sign": {"agree": 2, "disagree": 0}, "on_each_pair's_order": {"agree": 1, "disagree": 0}, "mean_difference": -0.455, "mean_absolute_difference_as_percent_of_the_mean_size": 13.4, "mean_absolute_difference_in_changes_between_members_as_percent_of_their_mean_size": 14.5}, "r²SCAN against HSE06": {"on_each_member's_sign": {"agree": 2, "disagree": 0}, "on_each_pair's_order": {"agree": 1, "disagree": 0}, "mean_difference": -0.045, "mean_absolute_difference_as_percent_of_the_mean_size": 2.2, "mean_absolute_difference_in_changes_between_members_as_percent_of_their_mean_size": 4.3}}}]}